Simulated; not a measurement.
{"formula": "Ca2YPaSb4", "space_group": "P2/m", "property": "spin–orbit splittings at the band edges", "method": {"name": "r²SCAN with spin–orbit coupling", "program": "dft", "known_error": "In our tests on 11 semiconductors with no atom heavier than tellurium, r²SCAN's split-off energies were typically 5% under the measured ones (in Carrier and Wei, arXiv:cond-mat/0403409), while its gaps are usually too narrow, and its spin splittings have had only one test against measurement (Sakano et al., arXiv:1205.3005)."}, "notes": ["The bands, and so the gap, were made self-consistent with spin–orbit coupling, with no atom moved.", "The crystal has an inversion, which with time reversal keeps every level twofold, so no band's spins are split.", "The remaining notes are on the crystal's structure and ground state.", "Few compounds of Pa have been made, so a missing competing phase is likelier than usual.", "The ground state's two gaps alone don't show whether spin–orbit coupling has inverted the bands.", "With spin–orbit coupling a gap in r²SCAN+rVV10 is usually too narrow, unless the bands are inverted, so it needn't be nearer the real one than the gap without."], "caution": "Some of these results are doubtful; see the notes after them.", "values": {"r²SCAN_gap_without_the_coupling_eV": 0.41, "r²SCAN_gap_with_the_coupling_eV": 0.28, "valence_top_at": "Γ", "conduction_bottom_at": "Γ", "valence_spin_splitting_meV": 0, "valence_spin_splitting_coefficient_α_eV_Å": 0, "conduction_spin_splitting_meV": 0, "conduction_spin_splitting_coefficient_α_eV_Å": 0}, "structure": {"cell": {"a": 7.629, "b": 4.454, "c": 7.7, "beta": 109.33}, "sites": [["Ca", "1a", 0, 0, 0], ["Ca", "1e", 0.5, 0.5, 0], ["Y", "1f", 0, 0.5, 0.5], ["Pa", "1g", 0.5, 0, 0.5], ["Sb", "2m", 0.2516, 0, 0.7367], ["Sb", "2n", 0.2594, 0.5, 0.2645]], "relaxed_in": "r²SCAN+rVV10", "starting_structure": "a calculated one from the Alexandria database"}, "ground_state": {"method": "r²SCAN+rVV10", "program": "dft", "energy_above_hull_meV_per_atom": 7, "magnetic_order": "none"}, "notes_on_the_results": {"notes": ["In so narrow a gap the coupling may have inverted the bands, which this calculation doesn't check.", "Without the coupling, the valence edge at Γ has three levels within 163 meV. With it, the second pair of levels there lies 203 meV lower than the first, and the third 343 meV lower. The closest fit to one threefold level has a split-off energy of 215 meV. That doesn't count as a value, since the fit misses one of the levels by 66 meV.", "Without the coupling, the conduction edge at Γ has three levels within 438 meV. With it, the second pair of levels there lies 276 meV higher than the first, and the third 750 meV higher. The closest fit to one threefold level has a split-off energy of 536 meV, with the reverse of the coupling's sign in p orbitals. That doesn't count as a value, since they may be unrelated f levels of Pa.", "The remaining notes are on the crystal's structure and ground state.", "In r²SCAN+rVV10, a gap as narrow as this crystal's is often half the real one, or less."]}, "run_times": {"this_property": ["r²SCAN single point, 2 runs (8 atoms): 6 s (36 k-points) and 19 s (144 k-points) on 4 vCPUs.", "r²SCAN single point with band energies (8 atoms, 96 k-points, bands at 134 k-points): 14 s on 16 vCPUs (Intel Xeon).", "r²SCAN single point with band energies (8 atoms, 96 k-points, bands at 5 k-points): 10 s on 4 vCPUs (AMD EPYC).", "r²SCAN+SOC single point with band energies (8 atoms, 54 k-points, with a search for the band edges over many further k-points): 12 s on 16 vCPUs (Intel Xeon).", "Together these used 9.3 vCPU-minutes."]}}